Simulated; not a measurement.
{"step": "SiH3CH3* → SiH2CH3* + H*", "covered_by": "Mo*, 24 in the cell, or 19.4 a nm²", "face": "tetragonal MoSi₂(112)", "about": "Part of a network of reactions for the thermal atomic layer deposition of MoSi2 on itself. The slab was cut from the crystal at rev-vdW-DF2's lattice (a = 3.215, c = 7.867 Å), and is 8.3 Å thick, with its lowest 57% of atoms held and Si outermost. In rev-vdW-DF2 it had the lowest surface energy of 19 endings of 9 low-index faces that aren't polar, each in its smallest cell, at chemical potentials midway between those of the film's equilibria with its two neighbouring solids. In rev-vdW-DF2's tests of this slab with Cl, CO and an adatom, a finer k-mesh than the energies' moved an energy of adsorption by up to 0.02 eV (1.8%), a wider cell (where the site was the same) by 0.03 eV (2.3%), and more held layers by 0.09 eV (7.4%), where the percentages are of those energies' mean size. Its outer atoms shift off their symmetric places, in patterns that lie within 0.02 eV a cell of one another. The film is taken to be this form of the crystal, though it may grow in another, or be amorphous.", "method": "Plane-wave PAW DFT in our DFT code. rev-vdW-DF2 made the structures and vibrations, from starts that learned potentials proposed, and r²SCAN+rVV10, optB88-vdW and RPBE are single points on those structures. optB88-vdW is close kin to rev-vdW-DF2, so their agreement shows little. RPBE has no dispersion, so it binds large fragments too weakly, to the slab and to each other. A star marks what is adsorbed. Energies are electronic, with no zero-point energy unless they say so. PET-MAD ran with D3 dispersion. The slab is Mo24Si60, with its lowest 48 atoms held, in a cell of 1.24 nm² by 27.5 Å, with a dipole correction. Its k-mesh is 2×2 shifted for structures and 3×3 for energies, which are extrapolated from a Gaussian smearing of 0.2 eV. Each energy had a search for lower electronic states. rev-vdW-DF2's also tested for a magnet, and the other methods have spin only where it found one. In a bond or a structure the slab's atoms are marked (s) and the layer's (l), and z is from the slab's highest atom under the layer alone. Atoms count as bonded within 1.22 times the sum of their covalent radii plus 0.1 Å, and hollows of different stacking aren't told apart. Wavenumbers are with the slab held still, so by the reduced mass the stretch of a bond to one of its atoms is too low, by up to about half where that atom is much the lighter. The layer is held still too, so the stretch of a heavy atom's bond to one of its light atoms can be several times too low. The layer serves as the surface. Its atoms stay near their places in the lowest arrangement found in which all touch the slab, and none of the slab's moves by over about 1.8 Å. Each energy is taken against that layer alone. Whatever the equation names is added to the whole layer. Whether such a layer would form, or last at a process's temperature, isn't tested here. Each reactant and product is at its lowest found, in a cell of its own with the whole layer.", "the_layer_alone_in_rev-vdW-DF2": {"copies_by_their_bonds": {"Mo to 1 Si": 9, "Mo to 2 Mo and 5 Si": 6, "Mo to 1 Mo and 2 Si": 3, "Mo to 1 Mo and 3 Si": 3, "Mo to 2 Si": 3}, "contacts_of_bonding_length_between_copies": {"Mo–Mo": 73}}, "search": "The learned potential PET-MAD began 18 scans and 40 guesses with the bonds half made, and refined the lowest. DFT tried 4 of its lowest paths, and a lower one may exist. Moves between sites are taken to be faster than the step.", "known_errors": ["Against 15 barriers of small molecules on Ru, Rh, Ir and NiAl, derived from measurements (three are those of functionals that match molecular beams, one of them RPBE), the mean absolute error was 0.41 eV (46% of the mean size) in rev-vdW-DF2, 0.50 (55%) in r²SCAN+rVV10, 0.35 (39%) in optB88-vdW and 0.16 (18%) in RPBE. On average rev-vdW-DF2 put the 7 from the gas 0.56 eV (77%) too low, the 5 splittings on the surface 0.29 eV (31%) too low and the 3 recombinations 0.28 eV (22%) too high. In rev-vdW-DF2, 29 differences between them of over 0.2 eV (0.87 on average) were 58% off, and 86% had the right sign. So rev-vdW-DF2 missed our pass mark (0.2 eV and 25%, with differences under 50% off and 85% right in sign). RPBE met it. Trends between faces are barely tested. No measured case had a halogen, a precursor or a large ligand, or was on Mo or a silicide.", "That check is of clean faces. Among spectators only two values were checked, water's binding among O on Ru and CO's barrier to burning among O on Rh (with 0.44 of a layer, against the measured 0.5), and the mean absolute error was 0.18 eV (20% of the mean size) in rev-vdW-DF2, 0.33 (37%) in r²SCAN+rVV10, 0.18 (21%) in optB88-vdW and 0.27 (30%) in RPBE. These are too few for a pass.", "A lower arrangement may exist. A fragment that is no step's reactant has seldom had such a start.", "Of 161 random states and tops on covered faces, a search twice as long from another seed found one lower by over 0.1 eV for 29 (18%), by 1.12 eV at most, and only a higher one for 25. It found one for 1 of the 2 that had none.", "In 14 random cases with no spin in the narrower cells, VASP's r²SCAN+rVV10 gave the saddles' heights over their two ends within 0.008 eV of this program's on average (1.0% of their mean size), and 0.04 eV at worst."], "outcome": "On the lowest proposed path DFT found no saddle, and its start relaxed straight to the products. The top is no stationary point: DFT relaxed it with its reacting coordinates held where PET-MAD's path was highest, and with springs on any other bond within the adsorbate that was about to part. Its distances from the slab were held too, as a first relaxation slid away from that point or was otherwise unsound.", "reaction_energy_eV": {"covered": {"rev-vdW-DF2": -1.5, "r²SCAN+rVV10": -1.53, "optB88-vdW": -1.4, "RPBE": -1.53, "range": "0.13 eV, 9% of their mean size (0.13 eV without RPBE)", "signs": "agree"}, "clean": {"rev-vdW-DF2": -1.07, "r²SCAN+rVV10": -1.24, "optB88-vdW": -1.06, "RPBE": -1.1}}, "in_rev-vdW-DF2": {"apart": {"SiH3CH3*": "Si to 3 Mo; H to 1 Mo (×2)", "SiH2CH3*": "Si to 4 Mo; H to 1 Mo (×2)", "H*": "H to 3 Mo"}, "along_the_path": {"top": {"eV_against_the_top_on_the_structures_mesh": 0.0, "parting_Si5–H6_Å": 2.09, "bonded": "Si to 2 Mo; H to 2 Mo; H to 1 Mo"}, "after": {"eV_against_the_top_on_the_structures_mesh": -0.9, "parting_Si5–H6_Å": 2.83, "bonded": "Si to 4 Mo; H to 2 Mo; H to 1 Mo (×2)"}}, "at_the_top": {"bonds_to_the_slab_Å": {"Si5–Mo(l)": [2.51, 2.65], "H6–Mo(l)": [1.87, 2.04], "H8–Mo(l)": [1.92]}, "own_bonds_Å": {"C1–H2": 1.1, "C1–H3": 1.1, "C1–H4": 1.1, "C1–Si5": 1.9, "Si5–H7": 1.5, "Si5–H8": 1.67}, "bader_charge_e": -0.62, "bader_charges_e": {"C1": -0.7, "H2": -0.0, "H3": 0.02, "H4": 0.0, "Si5": 1.75, "H6": -0.43, "H7": -0.65, "H8": -0.6}, "work_function_eV": {"the_layer_alone": 4.26, "with_it": 4.23}, "wavenumbers_cm-1": "67 79 100 160 204 292 348 480 613 649 719 746 825 854 1210 1262 1315 1341 1377 1394 2092 2905 2975 2999", "structure_Å": "C1 0.00 0.00 5.04; H2 0.68 0.49 4.33; H3 0.01 0.57 5.98; H4 0.39 -1.01 5.26; Si5 -1.76 -0.15 4.35; H6 -1.32 -1.92 3.34; H7 -2.56 -0.86 5.40; H8 -2.43 1.37 4.54; Mo(l) -2.14 -0.91 1.99; Mo(l) -3.06 1.51 2.74; Mo(l) 0.43 -2.35 2.37"}}, "notes": ["SiH3CH3* is bound differently on the clean face (no bond to the slab), so the two faces' values are of unlike states.", "The two faces' tops are bound in unlike ways, so their difference includes a change of path.", "Where a top lies below the reactants or the products, the barrier is only the rise to the higher of those."], "doubts": ["Some of these results are doubtful; see the notes after them."], "notes_on_the_results": {"doubts": ["In rev-vdW-DF2 2 of 5 starts of SiH3CH3* didn't stay as they were. The lowest of those became SiH2CH3* + H*, 0.50 eV below the given state, which may be short-lived.", "On PET-MAD 30 of 40 starts of SiH3CH3* broke up, so it may split as it lands. Its state is only the lowest that stayed whole.", "SiH2CH3* moves distant atoms of the slab or the layer by up to 0.87 Å, so its energy may include a change of the face itself.", "In rev-vdW-DF2 1 of 3 starts of SiH2CH3* didn't stay as they were. The lowest of those became SiCH3* + 2 H*, 0.22 eV below the given state, which may be short-lived.", "In rev-vdW-DF2 1 of 5 starts of H* didn't stay as they were. The lowest of those moved an atom of the surface by 1.9 Å, 0.84 eV below the given state, which may be short-lived.", "The top moves distant atoms of the slab or the layer by up to 0.41 Å, so its energy may include a change of the face itself."]}, "run_times": ["a search for a fragment's layers with the learned potential PET-MAD (112 atoms): 2,851 s on 16 vCPUs (AMD EPYC).", "anneals by molecular dynamics, and relaxations with a learned potential, and not DFT (108 atoms): 99 s on one shared H100.", "relaxations with a learned potential, and not DFT (108 atoms): 1 s on one shared H100.", "rev-vdW-DF2 relaxation of a slab in our DFT code, 5 runs (108 atoms): 120 to 332 s each on 16 vCPUs (AMD EPYC, Intel Xeon).", "rev-vdW-DF2 single point on a slab in our DFT code, with a search for lower electronic states, 4 runs (108 to 116 atoms): 69 to 517 s each on 16 vCPUs (AMD EPYC, Intel Xeon).", "a search for a fragment's poses with the learned potential PET-MAD (116 atoms): 611 s on 16 vCPUs (Intel Xeon).", "a search for a step's saddles with the learned potential PET-MAD (116 atoms): 2,209 s on 16 vCPUs (AMD EPYC).", "rev-vdW-DF2 search for a saddle and its ends in our DFT code, with the learned potential PET-MAD choosing the steps, 2 runs (116 atoms): 3,164 to 5,021 s each on 16 vCPUs (AMD EPYC).", "r²SCAN+rVV10 single point on a slab in our DFT code, with a search for lower electronic states, 2 runs (108 to 116 atoms): 256 to 379 s each on 16 vCPUs (AMD EPYC, Intel Xeon).", "optB88-vdW single point on a slab in our DFT code, with a search for lower electronic states, 2 runs (108 to 116 atoms): 65 to 135 s each on 16 vCPUs (AMD EPYC, Intel Xeon).", "RPBE single point on a slab in our DFT code, with a search for lower electronic states, 2 runs (108 to 116 atoms): 86 to 173 s each on 16 vCPUs (Intel Xeon).", "rev-vdW-DF2 relaxation of a held top in our DFT code, with the learned potential PET-MAD choosing the steps (116 atoms): 962 s on 16 vCPUs (Intel Xeon).", "rev-vdW-DF2 force constants of an adsorbate by finite differences in our DFT code, 2 runs (116 atoms): 310 to 770 s each on 16 vCPUs (AMD EPYC, Intel Xeon)."]}